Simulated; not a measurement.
{"formula": "NdYI6", "space_group": "C2", "property": "effective masses", "method": {"name": "r²SCAN+rVV10 without spin–orbit coupling or phonons, as the bare bands' conductivity masses, averaged over each edge's carriers at 300 K", "program": "Our DFT code and BoltzTraP2 26.3.1", "known_error": "We have no test with 4f electrons in the core, and in our tests against HSE06 with spin–orbit coupling, r²SCAN's mean masses were 8% off for the electrons of 12 semiconductors and 13% off for the holes of nine, which were mostly too light."}, "notes": ["The layers lie in the ab plane.", "A carrier's mass is the harmonic mean over directions.", "The distance to the next band is the least at one k-point, among the states within 0.1 eV of the edge.", "Spin–orbit coupling on its heavy atoms can change the masses markedly.", "Real 4f levels, which are left out, can lie within the gap, and then take the place of a band edge.", "Coordinates of k are in the reciprocal axes of the conventional cell.", "The remaining notes are on the crystal's structure and ground state.", "Nd is calculated as trivalent, with its 4f electrons held in the core, so their moment and levels are left out. Its PAW file is pslibrary's, regenerated with an added f projector that was set by agreement with VASP.", "The gap in r²SCAN+rVV10 is usually too narrow, but the 4f levels that are left out, above all Pr's and Tb's, can really lie inside a wide gap, and make the real one narrower still.", "With spin–orbit coupling a gap in r²SCAN+rVV10 is usually too narrow, so it needn't be nearer the real one than the gap without.", "The ground state's values with spin–orbit coupling are our DFT code's without it, plus the changes that VASP finds in r²SCAN, since our DFT code can't add it with our PAW files that hold 4f electrons in the core."], "caution": "The crystal's structure or ground state is in some doubt; see the notes after the results.", "values": {"electron_mass_mₑ": 0.86, "electron_masses_by_direction_mₑ": {"along b": 0.65, "at 9° from [101]": 0.77, "at 10° from [10−1]": 1.5}, "electron_mass_within_layers_mₑ": 0.79, "electron_density_of_states_mass_mₑ": 1.1, "effective_density_of_conduction_states_at_300_K_per_cm3": 3e+19, "conduction_bottom_at": "zone-boundary point k = (0, 1, 0)", "distance_to_the_next_conduction_band_eV": 0.2, "hole_mass_mₑ": 1.3, "hole_masses_by_direction_mₑ": {"at 9° from the normal to the ab plane": 0.61, "at 9° from a": 2.0, "along b": 4.5}, "hole_mass_within_layers_mₑ": 2.7, "hole_density_of_states_mass_mₑ": 2.3, "effective_density_of_valence_states_at_300_K_per_cm3": 9e+19, "valence_top_at": "Γ", "distance_to_the_next_valence_band_eV": 0.04}, "structure": {"cell": {"a": 7.618, "b": 13.184, "c": 7.458, "beta": 109.89}, "sites": [["Nd", "2a", 0, 0, 0], ["Y", "2a", 0, 0.333, 0], ["I", "4c", 0.2415, 0.1708, 0.2559], ["I", "4c", 0.2401, 0.334, 0.7497], ["I", "4c", 0.2474, 0.4938, 0.2522]], "relaxed_in": "r²SCAN+rVV10", "starting_structure": "a calculated one from the Open Quantum Materials Database"}, "ground_state": {"method": "r²SCAN+rVV10", "program": "our DFT code", "energy_above_hull_meV_per_atom": 26, "magnetic_order_without_4f_moments": "none"}, "notes_on_the_results": {"notes": ["The remaining notes are on the crystal's structure and ground state.", "The ground state's band edges weren't searched for again with spin–orbit coupling, so its gap with that may be too wide."]}, "run_times": {"this_property": ["Our DFT code, r²SCAN+rVV10 single point with band energies, 5 runs (8 atoms, 3×3×3 k-mesh): from 19 s (bands at 55 k-points) to 49 s (bands at 320 k-points) on 16 vCPUs (Intel Xeon), summing to 2.9 min.", "Our DFT code, r²SCAN+rVV10 single point with band energies (8 atoms, 3×3×3 k-mesh, bands at 42 k-points): 43 s on 4 vCPUs (Intel Xeon).", "BoltzTraP2, band interpolation and Boltzmann transport (8 atoms, 8 bands, 610 irreducible k-points): 34 s on 4 vCPUs (AMD EPYC).", "Together these used 52 vCPU-minutes."]}}